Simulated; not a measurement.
{"formula": "AgZn3GaS5", "space_group": "P1", "property": "surface energy and band edges", "of": {"face": "(0 1 1)", "terminations": ["Zn, with S at 0.11 Å and ZnS at 0.36 Å beneath it as cut", "Zn, with S at 0.12 Å and ZnS at 0.44 Å beneath it as cut"]}, "method": {"name": "r²SCAN on a slab", "program": "dft"}, "notes": ["The cut breaks 6.2 Zn–S (2.33 to 2.40 Å) and 3.1 Ag–S (2.53 to 2.56 Å) bonds per nm², for the two new faces together.", "The slab's two sides differ, so its energy and stress are their means, and any pair of numbers is in the order of the terminations.", "The slab is bare and stoichiometric. A learned potential (PET-OMat) chose its cut.", "The remaining notes are on the crystal's structure and ground state.", "r²SCAN puts Cu's and Ag's filled d levels too high, so such a compound's gap is typically 0.6 to 1.1 eV too narrow, and can close."], "caution": "Some of these results are doubtful; see the notes after them.", "structure": {"cell": {"a": 6.339, "b": 6.667, "c": 10.193, "alpha": 70.97, "beta": 90, "gamma": 89.96}, "sites": [["Ag", "1a", 0, 0, 0], ["Ag", "1a", 0.4981, 0.1329, 0.4015], ["Zn", "1a", 0.0056, 0.7866, 0.407], ["Zn", "1a", 0.0064, 0.4077, 0.1982], ["Zn", "1a", 0.497, 0.3434, 0.9973], ["Zn", "1a", 0.5087, 0.9243, 0.8072], ["Zn", "1a", 0.512, 0.5241, 0.6027], ["Zn", "1a", 1.0029, 0.596, 0.8029], ["Ga", "1a", 0.0052, 0.1915, 0.6002], ["Ga", "1a", 0.5057, 0.7268, 0.2027], ["S", "1a", 0.1007, 0.1283, 0.4016], ["S", "1a", 0.1356, 0.5154, 0.6051], ["S", "1a", 0.1349, 0.3567, 1.0011], ["S", "1a", 0.1393, 0.9303, 0.784], ["S", "1a", 0.1457, 0.7206, 0.2161], ["S", "1a", 0.6025, 0.9985, 0.0085], ["S", "1a", 0.6338, 0.6, 0.7976], ["S", "1a", 0.6369, 0.7737, 0.4], ["S", "1a", 0.6377, 0.4181, 0.1877], ["S", "1a", 0.6456, 0.1926, 0.6179]], "relaxed_in": "r²SCAN", "starting_structure": "a calculated one from the Materials Project", "slab": {"atoms": 60, "thickness_A": 18.9, "surface_cell": {"a": 6.34, "b": 10.2, "gamma": 90.0}}}, "values": {"mean_surface_energy_J_per_m2": null, "ionisation_energy_eV": null, "electron_affinity_eV": null}, "ground_state": {"method": "r²SCAN", "program": "dft", "energy_above_hull_meV_per_atom": 13, "magnetic_order": "none"}, "notes_on_the_results": {"notes": ["As cut, the slab has an electric field inside, from a polar cut or from charge that passes between its sides, and it wasn't relaxed. Another termination of this face needn't have one. Such a field tilts a slab's levels, and makes its energy depend on its thickness. So its figures are unreliable, and none is given as a value."], "on_the_method": {"known_error": "None applies, since it gives no value."}}, "run_times": {"this_property": ["The learned potential PET-OMat, first guess at the structure, which DFT may not use (20 atoms): 10 s on 4 vCPUs (AMD EPYC).", "The learned potential PET-OMat, screening and relaxations of candidate slabs, 6 runs (at most 128 atoms): from 86 s (1 face) to 9.2 min (19 faces) on 16 vCPUs, summing to 21 min.", "r²SCAN single point, 27 runs: from 15 s (20 atoms, 64 k-points) to 13 min (100 atoms, 36 k-points, cell with vacuum) on 16 vCPUs (AMD EPYC), summing to 81 min.", "r²SCAN single point, 4 runs (20 atoms): from 20 s (32 k-points) to 39 s (48 k-points) on 4 vCPUs, summing to 1.8 min.", "r²SCAN relaxation in a fixed cell, 2 runs (3 k-points, cell with vacuum, 5 steps): 58 s (80 atoms) and 99 s (120 atoms) on 16 vCPUs (AMD EPYC).", "r²SCAN single point with band energies (120 atoms, 8 k-points, bands at 11 k-points, cell with vacuum): 6.6 min on 16 vCPUs (AMD EPYC).", "r²SCAN single point with band energies, 2 runs (20 atoms, 24 k-points, bands at 1 k-point): 31 s each on 4 vCPUs (AMD EPYC).", "HSE06 single point (20 atoms, 24 k-points): 31 s on 16 vCPUs (AMD EPYC).", "HSE06 single point (80 atoms, 2 k-points, cell with vacuum): 26 min on 16 vCPUs (AMD EPYC).", "Together these used 37 vCPU-hours.", "These runs were for 11 cuts of its faces together."]}}